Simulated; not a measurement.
{"formula": "CsK2UF8", "space_group": "I4/mmm", "property": "Bader charges", "method": {"name": "r²SCAN+U (U = 1 eV on uranium), with Bader's analysis of the density", "program": "our DFT code", "known_error": "In our tests on over 100 crystals, our DFT code's and VASP's mean charges of an element differed by 0.01 e in the median, and by about 0.3 e at most, in perchlorates, where our DFT code's match a calculation with all the electrons."}, "notes": ["A Bader charge is not an oxidation state: in a salt it's usually smaller, and in an alloy it also counts how the atoms share the space.", "Our own script averages the atoms' charges, and gives any maximum of the density on a bond between two like atoms of a non-metal or metalloid to those atoms.", "The values leave out spin–orbit coupling.", "The remaining notes are on the crystal's structure and ground state.", "The ground state's moments on uranium are the spins alone, without the orbital moments that spin–orbit coupling brings. The real moments on uranium, and their order, may be quite different, or they may vanish.", "In our tests on UO₂, CeO₂ and CeF₃, the gap in r²SCAN+U was about 1 to 3 eV too narrow (against the measured gaps in Chen and Kaltsoyannis, J. Phys. Chem. C 126, 11426, 2022; Lukens et al., Chemical Science, 2023; and Itoh et al., Journal of Luminescence, 2009).", "With spin–orbit coupling a gap in r²SCAN+U is usually too narrow, so it needn't be nearer the real one than the gap without.", "r²SCAN+U can choose the wrong magnetic order, or give one to a crystal that really has none."], "caution": "The crystal's structure or ground state is in some doubt; see the notes after the results.", "values": {"mean_charges_e": {"Cs": 0.94, "K": 0.91, "U": 3.19, "F": -0.74}, "mean_basin_volumes_Å3": {"Cs": 34.5, "K": 19.6, "U": 14.5, "F": 15.7}}, "structure": {"cell": {"a": 6.329, "c": 11.152}, "sites": [["Cs", "2a", 0, 0, 0], ["K", "4d", 0, 0.5, 0.25], ["U", "2b", 0, 0, 0.5], ["F", "16m", 0.2004, 0.2004, 0.3855]], "relaxed_in": "r²SCAN+U (U = 1 eV on uranium)", "starting_structure": "a calculated one, made by putting other elements into a structure from the Materials Project or the Crystallography Open Database and relaxing it with the learned potential PET-OMat"}, "ground_state": {"method": "r²SCAN+U", "program": "our DFT code", "energy_above_hull_meV_per_atom": 10, "magnetic_order": "ferromagnetic", "kind_of_order_is_decided_in_this_method": false}, "notes_on_the_results": {"notes": ["The basins leave out 4% of the cell, where the density is under 0.001 electrons per bohr³.", "The remaining notes are on the crystal's structure and ground state.", "The magnetic order is undecided, since the lowest states are too close to rank with confidence."]}, "run_times": {"this_property": ["Our DFT code, r²SCAN+U single point with Bader charges (12 atoms, 6×6×6 k-mesh, spin-polarised): 91 s on 4 vCPUs (Intel Xeon)."]}}